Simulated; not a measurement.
{"formula": "SrNi4As2", "space_group": "R-3m", "property": "optical response and colour of a metal", "method": {"name": "r²SCAN", "program": "dft", "known_error": "In our tests on 21 metals, its reflectance near 633 nm missed the measured one by 4 percentage points in the median, but by 19 to 28 in copper, TiN and AuAl₂, and in an earlier test by 38 in VN."}, "notes": ["The spectrum is that of independent particles, without local fields or spin–orbit coupling. The free electrons' damping isn't calculated, but taken as 0.1 eV. The transitions between bands are smeared by 0.1 eV, and their lifetimes, which would smooth peaks and dips, are left out.", "A reflectance is a flat surface's at normal incidence, and the colour is that of its mirror reflection in daylight. They and ε are means over polarisations. The film is free-standing and has that mean ε, and the sunlight is AM1.5G. The sphere is far smaller than the wavelength, and a value for a range is a mean over photon energy.", "The lowest plasmon is taken as the first energy at which ε₁ rises through zero with an ε₂ under 2, or under 5 if that zero is sharp. The strongest peak of energy loss can lie far higher. Over 8 eV ε₁ often grazes zero, so the plasmon can be many eV wide, and another zero could have counted. Its energy hasn't been tested against measurement."], "values": {"unscreened_plasma_energy_of_free_electrons_eV": 3.81, "least_unscreened_plasma_energy_over_polarisations_eV": 1.18, "polarisation_of_plasmon_and_onset": "across c", "lowest_plasmon_eV": 15.42, "interband_onset_eV": null, "reflectance_percent": {"450 nm": 46, "550 nm": 47, "633 nm": 56, "650 nm": 57}, "permittivity_at_633_nm": {"ε1": -4.1, "ε2": 14}, "interband_ε2": {"0.5 eV": 45, "0.75 eV": 33, "1 eV": 32, "1.25 eV": 21, "1.5 eV": 17, "2 eV": 13, "3 eV": 6.8, "5 eV": 6.8}, "plasmonic_quality_−ε1/ε2_at_633_nm": 0.3, "colour_CIELAB": {"L*": 75, "a*": 6, "b*": 5, "C*": 7}, "sunlight_absorbed_by_an_opaque_piece_percent": 44, "daylight_through_a_10_nm_film_percent": 38, "width_of_hyperbolic_range_eV": 0.13, "absorption_of_a_small_sphere_in_water_um2_per_um3": {"400 to 700 nm": 26, "700 to 1350 nm": 5.8}, "mean_interband_ε2_from_800_to_2500_nm": 29}, "structure": {"cell": {"a": 3.987, "c": 23.646}, "sites": [["Sr", "3a", 0, 0, 0], ["Ni", "6c", 0, 0, 0.1455], ["Ni", "6c", 0, 0, 0.4463], ["As", "6c", 0, 0, 0.2442]], "relaxed_in": "r²SCAN", "starting_structure": "a calculated one from the Alexandria database"}, "ground_state": {"method": "r²SCAN", "program": "dft", "energy_above_hull_meV_per_atom": 43, "magnetic_order": "none"}, "notes_on_the_results": {"notes": ["The free electrons' plasma energy is 3.81 eV (4.6 across c and 1.2 along c). The plasmon is given for light polarised across c, where the crystal conducts best. That polarisation's ε₁ first rises through zero at 3.59 eV, but with an ε₂ of 5.2 that is too damped to count as a plasmon. The lowest zero that is sharp, or has little loss, is the plasmon at 15.42 eV.", "Up to 8 eV, the mean ε₂ of the transitions between bands has local peaks of 8.1 at 5.2 eV and 7.3 at 7.3 eV. For light polarised across c, the ε₂ of the transitions between bands is already over 1 at 0.3 eV, the lowest energy that is looked at, so no onset is given. A clear window, in which it stays under 1 just above the plasmon, is looked for only where the plasmon lies under 5 eV.", "At 633 nm, by axis, ε is −6.5 + 12i across c and 0.64 + 18i along c. Depending on the polarisation, it reflects 59% across c and 51% along c, a contrast of 8 points.", "Between 0.5 and 5 eV, a small sphere of it in water absorbs with its most prominent peak at 3.52 eV, where its cross-section for each volume is 45 μm² per μm³ and ε is −0.25 + 5.4i for the polarisation that absorbs most. The sphere's plasmon needs ε₁ near −3.5 and a small ε₂.", "From 0.3 eV, the lowest energy that is looked at, to 0.43 eV the crystal is hyperbolic: ε₁ is negative for one polarisation and positive for another, and in both larger in size than ε₂. The loss matters least at 0.36 eV, where ε is −123 + 118i across c and 30 + 22i along c. Its upper end is set by the negative ε₁, and just beyond it ε is −85 + 85i across c."]}, "run_times": {"this_property": ["r²SCAN single point with independent-particle optics (7 atoms, 578 k-points, 289-point k-mesh for the optics, 117 bands, k·p interpolation between the k-points): 73 s on 4 vCPUs (AMD EPYC)."]}}